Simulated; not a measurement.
{"formula": "La(CO3)F", "space_group": "P-62m", "property": "point defect", "of": {"defect": "La vacancy"}, "method": {"name": "r²SCAN supercell at one k-point, searched from several starting structures in PBEsol, corrected for its size, and set against HSE06's band edges", "program": "VASP 6.6.1, with our DFT code for the band edges and the permittivity, and pydefect 0.10.1 for the correction", "known_error": "This sort of defect wasn't checked systematically, but donors' levels deeper than 0.1 eV were 0.4 eV from measured ones on average, and anion vacancies' 0.6 eV; formation energies were 0.5 eV off for Schottky and Frenkel pairs, nearly all in halides, and a like calculation of neutral oxygen vacancies was 0.8 eV off."}, "notes": ["Charges from +1 to −3 were calculated, in a supercell of 108 atoms whose images lie 9.8 Å apart. There, at one mean-value k-point, away from Γ, VASP relaxed 36 defect structures with PBEsol, and then, with r²SCAN, the best at each charge that the defect held. A relaxation stops, often at its first step in the second functional, once it is predicted to gain under 4 meV more in the first or 8 meV in the second, and that gain is counted. One that runs out of steps may have up to 50 meV left. The size correction (after Kumagai and Oba) uses a static permittivity of 12.6 to 13.6 by axis.", "The remaining notes are on the crystal's structure and ground state.", "The gap in r²SCAN is typically 20 to 30% too narrow, by our tests."], "caution": "Some of these results are doubtful; see the notes after them.", "values": {"stable_charges": null, "transition_levels": null, "formation_energy_with_fermi_level_at_valence_band_top_eV": null, "formation_energy_with_fermi_level_in_mid_gap_eV": null}, "structure": {"cell": {"a": 7.254, "c": 4.922}, "sites": [["La", "3f", 0.3271, 0, 0], ["C", "3g", 0.6015, 0, 0.5], ["O", "3g", 0.4231, 0, 0.5], ["O", "6i", 0.6853, 0, 0.2715], ["F", "1a", 0, 0, 0], ["F", "2c", "1/3", "2/3", 0]], "relaxed_in": "r²SCAN", "starting_structure": "a calculated one from the Materials Project"}, "ground_state": {"method": "r²SCAN", "program": "our DFT code", "energy_above_hull_meV_per_atom": 0, "magnetic_order": "none"}, "notes_on_the_results": {"notes": ["The band edges are HSE06's, by our DFT code, 6.8 eV apart. Aligned by the mean electrostatic potential, HSE06's valence-band top lies 0.85 eV below r²SCAN's, and its conduction-band bottom 1.06 eV above r²SCAN's, whose gap is 4.93 eV with the supercell's settings. Unless it is said below, a deep level stays put while those edges move, so its depth changes by that edge's shift.", "The defect's levels aren't settled, since at a charge of −1 the whole cell rearranged. Started from the same rearrangement, the perfect supercell falls by 0.46 eV in PBEsol, so at the search's rough settings the crystal itself isn't stable.", "The study goes on without counting those runs of the defect, so none of the numbers below is settled. The perfect crystal itself may gain by the distortion that one of the defect's states sets off. As the Fermi level rises through the gap, the defect's charge goes from 0 to −1, then −2, then −3. (0/−1) isn't settled: at a charge of 0, a further hole may well be held like the one before it, but this method can't show by how much. (−1/−2) isn't settled: at a charge of −1, a state that holds its hole may be missing. (−2/−3) lies 1.08 eV above the valence-band top and 5.76 eV below the conduction-band bottom. It isn't known whether the defect can turn positive. At a charge of −2 the hole has a wide orbital made of the band's own states, so that hole's energy is counted from the valence-band top, and moves with it from r²SCAN to HSE06. But one of the defect's orbitals is on the border between those that move with their band edge and those that don't, which leaves its deepest level (between 1.08 and 1.93 eV from the nearer band edge) and its level (−2/−3) unsettled.", "At a charge of −3, its 3 nearest F (at first 2.37 to 2.44 Å away) move about 0.1 Å outwards, and its 6 nearest O (at first 2.56 to 2.69 Å away) move about 0.25 Å outwards. At a charge of −2, with one unpaired electron and 94% of the atoms' spin on six O, its 3 nearest F (at first 2.37 to 2.44 Å away) move about 0.1 Å outwards, and its 6 nearest O (at first 2.56 to 2.69 Å away) move about 0.25 Å outwards.", "Formation energy, not settled: −0.05 eV with the Fermi level in mid-gap (8.68 eV or less at the valence-band top and −10.31 eV at the conduction-band bottom), under the conditions of growth that favour the defect most, with a chemical potential, counted from the element at 0 K, of −9.59 eV for La, in equilibrium with O₂ gas at 1000 K and 1 bar, solid LaF₃ from the Materials Project and solid CO₂ from the Materials Project. Under the conditions that favour it least, it costs 3.79 eV more. Where the energy is below zero, the defect would form until it had moved the Fermi level.", "At a charge of −2 the defect can capture an electron from the conduction-band bottom, which frees 5.76 eV. Its luminescence isn't settled, since its level (−2/−3) turns on whether one of its orbitals moves with a band edge, which is in doubt, so these numbers are only for information. The atoms then move, by 2.7 amu^½ Å in mass-weighted distance, and give 0.84 eV to phonons, so the emission peaks at 4.92 eV. Of that relaxation, 0.37 eV is the correction for the cell's size, mostly for the ions' polarisation beyond it. The motion and its forces are only those within the cell. By the forces that set off that motion, the phonons' mean energy is 65 meV, and so the Huang–Rhys factor is 13. That makes the band 0.55 eV wide at half its height in the cold, and 0.60 eV at 300 K. The two states' parabolas cross 7.2 eV up, which is the classical barrier to capture without light. Any error in HSE06's gap passes into these energies.", "At a charge of +1, 0 and −1 at least one starting structure didn't settle, or rearranged the whole cell, and is left out. At a charge of −1 or above, the vacancy's holes can bond the anions around it in many ways. So further starting structures brought those anions together, or moved one towards the empty site. The most promising new structures, if any, were also relaxed in r²SCAN, and count where it finds them clearly lower. A still lower one isn't ruled out. Much of the conduction-band bottom lies on La, whose 4f levels r²SCAN misplaces, so the defect's levels are less sure than usual. Not every starting structure settled in the search for a distortion that traps a hole at a charge of −3, so a lower state at a charge of −2 may have been missed.", "These further numbers aren't settled. Another state at a charge of −1 isn't counted, since the whole cell rearranged. If it is counted, then by r²SCAN's own states, at −1, −2 and −3, (−1/−3) lies 1.71 eV above the valence-band top, and the metastable (−1/−2) lies 2.34 eV above the valence-band top. A carrier in a wide orbital is counted from its band edge there, and moves with it from r²SCAN to HSE06. The energy of so spread a hole depends on the cell. At its one k-point, the perfect crystal's highest filled level lies 0.09 eV below the valence-band top. A rearranged cell's energy may include the 0.46 eV that the perfect supercell gains too. At a charge of −2 the search for a trapped hole found one that is bound by 2.69 eV, but without the hole that structure relaxes in PBEsol to 0.14 eV below the counted one at −3. The distortion that traps the hole costs 1.22 eV, so that its light would peak at 2.93 eV."]}, "run_times": {"this_property": ["Our DFT code, r²SCAN single point (18 atoms, 80 k-points): 11 s on 4 vCPUs (AMD EPYC).", "Our DFT code, HSE06 single point with band energies (18 atoms, 36 k-points, bands at 2 k-points): 55 s on 16 vCPUs (AMD EPYC).", "Our DFT code, r²SCAN single point with band energies (18 atoms, 96 k-points, bands at 4 k-points): 11 s on 4 vCPUs (AMD EPYC).", "Our DFT code, r²SCAN DFPT Γ-point phonons, permittivity and Born charges with their ground state (18 atoms, 80 k-points, further k-points of its own for the field's response): 50 s on 16 vCPUs (AMD EPYC).", "pydefect, finite-size charge corrections, 57 runs: 2 to 5 s each on 4 vCPUs, summing to 2.5 min.", "Its runs, timed or not, include those on the perfect crystal, and any on an element, but not those behind its hull of competing phases."]}}